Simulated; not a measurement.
{"material": "amorphous Zr₆₀Ta₄₀ oxide", "nominal_atomic_percent": {"O": 68.75, "Ta": 12.5, "Zr": 18.75}, "how_its_cells_were_made": "The learned potential PET-MAD-S 1.6 cooled 6 melts of about 96 atoms (starting temperature 3700 to 4500 K) at 81 to 99 K/ps, with its pressure corrected to DFT's, to 45% of their starting temperature, and then to 300 K in a few ps. VASP, in r²SCAN+rVV10 without spin, then relaxed each glass's atoms and volume at 0 K. Springs kept the hot anions from pairing. So fast a quench leaves more disorder than a real glass has, and the composition may really crystallise or unmix.", "cell": "Number 1 of 6. One cell's values scatter about the glass's.", "atoms_in_the_cell": {"O": 68, "Ta": 12, "Zr": 19}, "structure": {"method": "A learned potential's quench, last relaxed in r²SCAN+rVV10 by our DFT code.", "cubic_cell_side_angstrom": 10.752, "positions_angstrom": {"O": [[4.34, 2.95, 0.61], [6.58, 9.64, 0.03], [0.36, 6.35, 2.09], [5.63, 7.26, 10.11], [9.65, 10.49, 9.73], [1.75, 8.58, 7.73], [4.66, 1.42, 5.07], [4.76, 8.0, 7.57], [7.0, 1.31, 5.63], [6.3, 10.19, 8.1], [10.45, 5.37, 9.6], [8.09, 6.91, 10.65], [7.78, 6.06, 2.39], [7.04, 4.34, 0.33], [5.38, 9.9, 5.75], [3.36, 5.84, 2.94], [1.39, 10.15, 9.65], [5.68, 7.24, 2.22], [10.59, 8.03, 10.1], [5.37, 4.75, 8.97], [5.04, 4.55, 6.21], [1.39, 3.77, 9.95], [10.55, 9.81, 4.04], [0.91, 3.92, 7.14], [4.62, 0.9, 10.02], [6.1, 9.36, 3.32], [3.73, 10.44, 7.99], [2.48, 10.61, 5.72], [9.77, 3.41, 3.73], [2.91, 5.63, 8.34], [6.31, 6.98, 5.07], [9.72, 1.41, 1.48], [2.9, 5.66, 5.48], [7.67, 2.95, 2.71], [5.67, 1.08, 2.48], [3.29, 8.12, 9.78], [3.75, 2.41, 7.89], [2.04, 1.31, 0.3], [3.86, 9.68, 0.79], [3.5, 10.56, 3.18], [8.0, 8.91, 5.4], [2.21, 8.17, 2.26], [1.32, 8.03, 5.26], [10.23, 10.02, 6.94], [0.71, 1.66, 8.72], [2.14, 6.37, 0.09], [9.7, 2.52, 10.11], [4.57, 5.42, 0.66], [5.22, 4.27, 3.3], [7.27, 6.42, 7.53], [7.55, 4.05, 5.39], [8.83, 4.36, 8.1], [7.19, 1.84, 0.03], [0.51, 5.19, 4.46], [1.84, 4.1, 1.75], [3.78, 7.87, 4.49], [8.18, 0.6, 3.62], [8.62, 9.08, 2.0], [0.92, 1.53, 3.99], [3.32, 2.34, 2.82], [0.33, 10.13, 1.25], [10.21, 7.41, 7.38], [9.65, 2.29, 5.97], [2.53, 2.87, 5.42], [8.25, 8.52, 8.57], [9.33, 7.09, 4.2], [6.42, 2.5, 7.99], [9.74, 4.38, 1.21]], "Ta": [[6.53, 6.17, 0.8], [2.72, 1.17, 4.42], [0.79, 5.05, 0.55], [0.12, 9.11, 8.41], [6.09, 0.34, 4.14], [3.91, 6.29, 9.74], [3.79, 4.09, 2.1], [8.29, 2.5, 4.69], [0.13, 0.92, 10.6], [9.67, 10.5, 2.64], [8.36, 2.91, 1.02], [10.62, 3.59, 8.71]], "Zr": [[8.36, 9.05, 10.53], [5.74, 2.89, 9.88], [4.97, 9.43, 9.58], [1.67, 8.51, 0.36], [4.17, 8.66, 2.64], [3.2, 8.84, 6.37], [4.74, 5.8, 4.57], [8.97, 6.5, 8.69], [6.8, 4.46, 7.26], [0.5, 3.23, 5.13], [1.76, 6.71, 3.88], [7.42, 7.78, 3.63], [10.09, 8.53, 5.55], [9.64, 5.37, 3.09], [2.7, 1.11, 9.01], [3.97, 0.97, 1.36], [5.34, 0.92, 7.05], [3.14, 4.24, 6.93], [6.68, 8.46, 6.93]]}}, "density": {"method": "The volume that VASP's r²SCAN+rVV10 gave after the learned potential's quench.", "known_error": "It was 4% from the measured density (root mean square) in 45 oxide glasses and dense films.", "g_per_cm3": 6.67}, "thermal_conductivity": {"method": "Calculated by the harmonic theory of Allen and Feldman, in r²SCAN+rVV10 without spin, by our plane-wave PAW DFT code. That relaxed the cell's atoms again at its volume, to 0.003 eV/Å, and found its force constants by perturbation theory, at 500 eV and Γ. They were interpolated to 4×4×4 wavevectors, with the long-ranged forces of the Born charges. A mode's diffusivity sums its couplings to the others by the heat flux, and we gave that sum's delta function a Gaussian's standard deviation of 1.2 meV, which is four spacings of the lower half of the modes. The modes have Bose–Einstein statistics, and the structure is frozen at every temperature. Anharmonicity, the long free paths of sound waves, any electrons' heat and a film's interfaces are left out.", "known_error": "It usually reads low, and it failed its check on films. For about 55 bulk oxide glasses at room temperature, it gave a median 0.8 of the measured value, and 0.65 to 1.1 for eight in ten. About a quarter of those were measured as diffusivities, which we multiplied by our own heat capacities. For 19 oxide and nitride films the median was 0.8 too, but that range was 0.5 to 1.6, and it predicted the changes between one laboratory's films no better than assuming none. In–Zn and In–Ga–Zn oxides read 0.45 to 0.75, and no oxide of Hf or Zr could be checked. Other temperatures are nearly unchecked, and the cold values can be much lower still, as Si₃N₄'s was at 100 K.", "at_300_k_w_per_m_k": 0.896, "along_x_y_and_z_at_300_k_w_per_m_k": [0.944, 0.834, 0.91], "by_temperature_w_per_m_k": {"100 K": 0.426, "150 K": 0.601, "200 K": 0.733, "250 K": 0.828, "300 K": 0.896, "400 K": 0.981, "500 K": 1.03, "600 K": 1.06}}, "dielectric_response": {"method": "Perturbation theory in r²SCAN+rVV10 by our DFT code, on a shifted 2×2×2 mesh, with the ions' part from the harmonic modes at Γ. One soft mode can dominate that part in a cell.", "known_error": "These weren't themselves checked against measurements. In 356 oxide cells both constants were a median 2% above those of a method in VASP, whose static constant erred by about 25% against measured oxides. That one was 1.6 to 1.8 times too high for five of nine films with much La or Zr, and only 0.4 to 0.6 of the four highest measured constants, those of Nb₂O₅, SrTa₂O₆, LaLuO₃ and a bismuth borate.", "electronic_dielectric_constant": 4.68, "static_dielectric_constant": 22.6, "mean_born_charges_e": {"O": -2.55, "Ta": 6.06, "Zr": 5.3}}, "run_times": ["r²SCAN+rVV10 relaxation, perturbation theory with a field and Allen–Feldman sums in our DFT code (99 atoms): 538 s on 16 vCPUs (AMD EPYC)."]}